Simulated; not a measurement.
{"formula": "Ba2ZnSbAs", "space_group": "P2_1/m", "property": "lattice thermal conductivity", "of": {"temperature_K": 300}, "method": {"name": "the phonons' Boltzmann equation with three-phonon, four-phonon and isotope scattering, and wave-like tunnelling between branches, on forces from r²SCAN+rVV10", "program": "The DFT code, phono3py 4.13 and FourPhonon 1.3, with our own scripts for the force constants", "known_error": "In our test of r²SCAN near 300 K on 44 crystals that are bonded in three dimensions, it lay typically 13% above single crystals' measured values and 50% above polycrystals', and one in ten was off by a factor of 2."}, "notes": ["Sb and As are ordered here on sites with like surroundings, over which a real sample may mix them at random. The conductivity is the ordered model's. Scattering by disorder is left out, so the disordered alloy's may be several times lower, above all where it mixes unlike masses.", "The conductivity is a mean over directions, for the perfect lattice as it is at 0 K, whether or not that survives to this temperature.", "The force constants were fitted to the forces in 142 randomly displaced supercells, with Born charges found by perturbation theory with r²SCAN.", "The strongest bonds set the cubic forces' share, which says little of a loosely held atom.", "The carriers' medians are weighted by the heat that each mode carries, and that of the free path needn't be the product of the other two. These medians follow whichever modes still carry the heat, so more scattering can raise them.", "The carriers' speed along a direction is only its part that way, and the figures that name no direction are of the mean.", "Branches are counted from the lowest at each wavevector.", "The phonons' mesh has 945 wavevectors, and a listed mode's share of the heat is that of all its equivalent wavevectors together. The modes nearest Γ also stand for the longer waves that the mesh misses, so their shares, and those of the lowest frequencies, depend on the mesh.", "Tunnelling between branches is in the conductivity, and is left out of the shares of the heat and of the medians.", "An element's sites are numbered in the order in which the structure lists them.", "Wavevectors q are in the reciprocal axes of the conventional cell.", "The values leave out spin–orbit coupling.", "The remaining notes are on the crystal's structure and ground state.", "Without spin–orbit coupling, a narrow gap in r²SCAN+rVV10 of a compound of Sb, Te, Hg or Tl can be too wide as well as too narrow."], "values": {"conductivity_W_per_m_K": 1.3, "conductivity_by_axis_W_per_m_K": {"a": 0.75, "b": 2.3, "c": 0.92}, "principal_conductivities_W_per_m_K": [0.74, 0.95, 2.3], "isotopically_pure_conductivity_W_per_m_K": 1.3, "conductivity_in_100_nm_grains_W_per_m_K": 1.0, "conductivity_by_axis_within_one_100_nm_grain_W_per_m_K": {"a": 0.55, "b": 1.8, "c": 0.71}, "frequency_below_which_heat_is_carried_in_100_nm_grains_cm-1": {"50%": 44, "90%": 95}, "percent_of_heat_by_the_lowest_three_branches_in_100_nm_grains": 50, "lattice_thermal_diffusivity_mm2_per_s": 1.1, "isochoric_heat_capacity_MJ_per_m3_K": 1.17, "heat_carriers": {"median_free_path_nm": 14, "median_speed_km_per_s": 1.5, "median_lifetime_ps": 8.9, "percent_of_heat_capacity_that_carries_half_the_heat": 1.7}, "heat_carriers_along_the_best_direction": {"median_speed_km_per_s": 1.3, "median_lifetime_ps": 7.9, "percent_of_heat_capacity_that_carries_half_the_heat": 1.5}, "heat_carriers_along_the_worst_direction": {"median_speed_km_per_s": 1.0, "median_lifetime_ps": 11, "percent_of_heat_capacity_that_carries_half_the_heat": 0.56}, "frequency_below_which_heat_is_carried_cm-1": {"50%": 33, "90%": 86}, "percent_of_heat_by_frequency_cm-1": {"0 to 20": 27, "20 to 40": 30, "40 to 60": 16, "60 to 80": 14, "80 to 100": 6, "100 to 120": 2, "over 120": 4}, "percent_of_heat_by_branch": {"1": 17, "2": 22, "3": 22, "4": 5, "5": 4, "6": 3, "7 to 30": 28}, "modes_that_carry_the_most_heat": [{"branch": 3, "at": "q = (0, 1/15, 0)", "equivalent_wavevectors": 2, "frequency_cm-1": 19, "speed_km_per_s": 3.8, "lifetime_ps": 78, "percent_of_heat": 4.3}, {"branch": 3, "at": "q = (1/9, 1/15, 0)", "equivalent_wavevectors": 4, "frequency_cm-1": 23, "speed_km_per_s": 3.4, "lifetime_ps": 37, "percent_of_heat": 2.7}, {"branch": 2, "at": "q = (1/9, 0, 0)", "equivalent_wavevectors": 2, "frequency_cm-1": 9, "speed_km_per_s": 1.7, "lifetime_ps": 180, "percent_of_heat": 1.9}, {"branch": 1, "at": "q = (0, 1/15, 0)", "equivalent_wavevectors": 2, "frequency_cm-1": 8, "speed_km_per_s": 1.8, "lifetime_ps": 160, "percent_of_heat": 1.9}, {"branch": 3, "at": "q = (0, 0, 1/7)", "equivalent_wavevectors": 2, "frequency_cm-1": 15, "speed_km_per_s": 3.0, "lifetime_ps": 52, "percent_of_heat": 1.8}, {"branch": 2, "at": "q = (0, 1/15, 1/7)", "equivalent_wavevectors": 4, "frequency_cm-1": 13, "speed_km_per_s": 1.9, "lifetime_ps": 72, "percent_of_heat": 1.6}, {"branch": 3, "at": "q = (0, 1/15, 1/7)", "equivalent_wavevectors": 4, "frequency_cm-1": 25, "speed_km_per_s": 3.5, "lifetime_ps": 16, "percent_of_heat": 1.2}, {"branch": 3, "at": "q = (1/9, 1/15, −1/7)", "equivalent_wavevectors": 4, "frequency_cm-1": 26, "speed_km_per_s": 3.4, "lifetime_ps": 17, "percent_of_heat": 1.2}], "heat_capacity_weighted_anharmonic_linewidth_percent_of_frequency": 2.0, "cubic_forces_at_classical_thermal_displacements_percent_of_harmonic": 22, "four_phonon_percent_of_heat_carrying_phonons_scattering": 11, "tunnelling_percent_of_conductivity": 7}, "structure": {"cell": {"a": 7.793, "b": 4.619, "c": 10, "beta": 106.35}, "sites": [["Ba", "2e", 0.195, 0.25, 0.3997], ["Ba", "2e", 0.2378, 0.25, 0.965], ["Zn", "2e", 0.5135, 0.25, 0.7354], ["Sb", "2e", 0.6757, 0.25, 0.305], ["As", "2e", 0.8265, 0.25, 0.8266]], "relaxed_in": "r²SCAN+rVV10", "starting_structure": "a calculated one from the Alexandria database"}, "ground_state": {"method": "r²SCAN+rVV10", "program": "dft", "energy_above_hull_meV_per_atom": 38, "magnetic_order": "none"}, "notes_on_the_results": {"notes": ["The direction of the lowest principal value lies 6° from a.", "The conductivity would be 13% higher without four-phonon scattering, and 2% lower in the relaxation-time approximation.", "Our own correction for the longest sound waves, which phono3py's mesh samples poorly, gives 10% of the conductivity.", "The grains' walls are taken to scatter every phonon. The conductivity in grains includes 0.09 W/(m K) of tunnelling, which was calculated again with the walls' scattering added to the modes' widths. The values by axis within one grain include tunnelling.", "Tunnelling isn't calculated again for the mean values without four-phonon scattering and with one isotope of each element, but is held at 0.09 W/(m K).", "By the fitted force constants, the lowest optical mode at Γ is 40 cm⁻¹, moving the atoms mostly along c, with 47% of its kinetic energy on Ba (27% on Ba2 and 21% on Ba1), 29% on Sb and 20% on As; and the lowest mode of the waves that double the cell, at q = (0, 0, 1/2), is 21 cm⁻¹, moving the atoms mostly along a, with 41% of its kinetic energy on Ba (34% on Ba2), 26% on Sb, 18% on As and 16% on Zn. Under 40 cm⁻¹ the fit can be off by tens of cm⁻¹, and can hide a weak instability. A mode can be low because its atoms are heavy, so these shares needn't show which atom is held most loosely.", "A separate calculation of its harmonic spectrum, by frozen waves, found no imaginary mode at its own wavevectors."]}, "run_times": {"this_property": ["Drawing of randomly displaced supercells: 2 s on 4 vCPUs (AMD EPYC).", "r²SCAN+rVV10 single point, 146 runs: from 8 s (30 atoms, 2×2×2 k-mesh) to 25 s (50 atoms, 9 k-points) on 16 vCPUs, summing to 33 min.", "r²SCAN DFPT permittivity and Born charges with their ground state (10 atoms, 120 k-points, further k-points of its own for the field's response): 1.7 min on 16 vCPUs (AMD EPYC).", "phono3py and FourPhonon, phonon Boltzmann transport with three-phonon scattering and randomly sampled four-phonon processes, after a fit of force constants to given forces (10 atoms, 945 three-phonon q-points): 5.9 min on 16 vCPUs (AMD EPYC).", "Together these used 11 vCPU-hours."]}}